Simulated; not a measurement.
{"formula": "SrAl2Si2O8", "space_group": "P-3c1", "property": "large polarons", "method": {"name": "r²SCAN, by Fröhlich's model and Feynman's solution of it, from the band masses, the Born charges and the vibrations at Γ", "program": "dft", "known_error": "In our tests on six simple semiconductors and halides, the electrons' coupling lay within 20% of the value that follows from measurements in five (listed by Devreese, arXiv:cond-mat/0004497) and was half of it in CuCl (whose measured phonon we took from memory), and holes, edges of d or f bands and compounds of Pb, Bi or Po weren't tested."}, "notes": ["Masses are in electron masses, at the polar phonons' energy from each band edge, and α is the Fröhlich coupling. The model leaves out short-range forces, which can trap a carrier whatever its α.", "The remaining notes are on the crystal's structure and ground state.", "The gap in r²SCAN is typically 20 to 30% too narrow, by our tests."], "caution": "Some of these results are doubtful; see the notes after them.", "structure": {"cell": {"a": 5.195, "c": 15.22}, "sites": [["Sr", "2b", 0, 0, 0], ["Al", "4d", "1/3", "2/3", 0.1446], ["Si", "4d", "1/3", "2/3", 0.3606], ["O", "4d", "1/3", "2/3", 0.2565], ["O", "12g", 0.0124, 0.41, 0.3993]], "relaxed_in": "r²SCAN", "starting_structure": "a calculated one from the Materials Project"}, "values": {"electron_frohlich_coupling": 2.81, "electron_polaron_binding_meV": 169, "electron_polaron_mass_m_e": 0.85, "hole_frohlich_coupling": 6.92, "hole_polaron_binding_meV": null, "hole_polaron_mass_m_e": null, "mean_longitudinal_polar_phonon_meV": 58}, "ground_state": {"method": "r²SCAN", "program": "dft", "energy_above_hull_meV_per_atom": 8, "magnetic_order": "none"}, "notes_on_the_results": {"notes": ["ε∞ is 2.47 and ε₀ is 6.30, and 1/ε∞ − 1/ε₀, as a mean over directions, is 0.245. The longitudinal polar modes that screen most lie between 21 and 150 meV. One mean stands for them only roughly.", "Electrons, at Γ: the conductivity mass is 0.48, and α uses ⟨√m⟩² = 0.48. Summed over the polar modes, α is 2.81, and with a mean phonon of 58 meV the length √(ħ/2mω) is 11.7 Å. The polaron is bound by 169 meV, and its mass is 0.85.", "Holes, at Γ: the conductivity mass is 2.5, and α uses ⟨√m⟩² = 2.8, over 2 bands. Summed over the polar modes, α is 6.92, and with a mean phonon of 58 meV the length √(ħ/2mω) is 4.8 Å. The polaron is bound by 460 meV, and its mass is 68. With the band's anisotropy, the coupling is taken to add to the polaron's mass as α = 7.78 would in a round band. The bands' mixing, which is left out, would make the polaron heavier. By direction and band, the masses run from about 1.2 to 5.0 or more, so one mass stands for them only roughly. The polaron's binding and mass count as no value, since so strongly coupled a carrier may well trap itself and hop, which a large polaron's model doesn't describe.", "The remaining notes are on the crystal's structure and ground state.", "The crystal lies 8 meV per atom above another structure of this formula, one from OQMD in space group P2_1/c."]}, "run_times": {"this_property": ["r²SCAN DFPT Γ-point phonons, permittivity and Born charges with their ground state (26 atoms, 36 k-points, further k-points of its own for the field's response): 56 s on 16 vCPUs (Intel Xeon).", "r²SCAN single point with band energies (26 atoms, 36 k-points, bands at 56 k-points): 10 s on 16 vCPUs (Intel Xeon).", "Together these used 18 vCPU-minutes."]}}